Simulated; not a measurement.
{"formula": "LaMg4Sn2", "space_group": "P4_2/mnm", "property": "electric field gradients and quadrupole couplings", "method": {"name": "r²SCAN", "program": "dft", "known_error": "In our tests on 74 crystals, 83 quadrupole couplings of various elements lay typically 10% from the measured ones, and within 25% four times in five, though small ones can be far off."}, "notes": ["The gradients are for atoms at rest. Vzz is the tensor's principal value of largest size. A coupling is the size of eQVzz/h, for the isotope's tabulated quadrupole moment Q (Stone, IAEA, INDC(NDS)-0833, 2021).", "Spin–orbit coupling is left out, which can move the gradients at and beside Sn. In our tests it moved some heavy elements' by next to nothing, and Bi's in Bi₂Se₃ by over half."], "caution": "Some of these results are doubtful; see the notes after them.", "values": {"sites": {"La": {"Vzz_1e21_V_per_m2": 2.74, "asymmetry": 0.2, "Vzz_axis": "at right angles to c (towards a neighbouring Sn)", "isotope": "139La", "quadrupole_coupling_size_MHz": 13.7, "highest_NQR_line_MHz": 2.92}, "Mg": {"Vzz_1e21_V_per_m2": -0.32, "asymmetry": 0.3, "isotope": "25Mg", "quadrupole_coupling_size_MHz": 1.55, "highest_NQR_line_MHz": 0.456}, "Sn": {"Vzz_1e21_V_per_m2": 8.73, "asymmetry": 0.13}}}, "structure": {"cell": {"a": 8.81, "c": 4.574}, "sites": [["La", "2a", 0, 0, 0], ["Mg", "8i", 0.153, 0.5928, 0], ["Sn", "4f", 0.2956, 0.2956, 0]], "relaxed_in": "r²SCAN", "starting_structure": "a calculated one from the Open Quantum Materials Database"}, "ground_state": {"method": "r²SCAN", "program": "dft", "energy_above_hull_meV_per_atom": 19, "magnetic_order": "none"}, "notes_on_the_results": {"notes": ["At Mg and Sn, a coarser mesh of k-points may change the gradient by up to a quarter, or by 0.04 × 10²¹ V/m² where it is small."]}, "run_times": {"this_property": ["r²SCAN single point with electric field gradients (14 atoms, 500 k-points): 17 s on 16 vCPUs (AMD EPYC).", "r²SCAN single point with electric field gradients (14 atoms, 252 k-points): 26 s on 4 vCPUs (AMD EPYC).", "Together these used 6.3 vCPU-minutes."]}}